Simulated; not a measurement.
{"formula": "CaLaMg2Sn2", "space_group": "P-3m1", "property": "relaxed structure and formation energy", "method": {"name": "r²SCAN", "program": "dft", "known_error": "On alloys and other crystals with few anions or none in our tests, it missed measured formation enthalpies by 0.05 eV per atom and volumes by 1.5% on average. Its competing phases and elements may have used any of our builds. Put on one zero, their energies agreed within 0.13 meV per atom in nine of ten, but about one magnetic run in fifty ended in another state."}, "notes": ["A learned potential took the relaxation's first steps, and DFT finished it. No distortion of lower symmetry was looked for, except any that an order of spins or orbitals brings, so the crystal may be unstable against one.", "The values with spin–orbit coupling rest on a further run, with no atom moved. All the others leave it out.", "The hull is built from a list of measured and predicted phases of these elements, in the same method. Most of those were relaxed by a learned potential and then loosely by DFT, which in a few left the potential's cell as it was.", "The states at the Fermi level are averaged over about 0.1 eV.", "Our list of phases has no other structure of this formula, so none was compared.", "r²SCAN puts grey tin, the reference for Sn, about 0.1 eV per atom too far below white tin, the metal (against the real difference in Mehl et al., arXiv:2010.07168). So a metal's formation energy can be about 0.1 eV too high for each Sn atom, as our fit to measured intermetallics also finds, with a wide scatter. That changes its energy above the hull only where elemental Sn is a competing phase."], "values": {"formation_energy_eV_per_atom": -0.635, "energy_above_hull_meV_per_atom": 43, "cohesive_energy_eV_per_atom": 3.29, "band_gap_eV": 0.0, "states_at_fermi_level_per_eV_per_atom": 0.35, "unenhanced_sommerfeld_coefficient_mJ_per_K2_per_mol_of_atoms": 0.82, "density_g_per_cm3": 4.77, "volume_Å3_per_atom": 27.01, "magnetic_order": "none", "formation_energy_with_spin_orbit_eV_per_atom": -0.637, "band_gap_with_spin_orbit_eV": 0.0, "states_at_fermi_level_with_spin_orbit_per_eV_per_atom": 0.35, "dimensions_of_bonding": 3, "is_polar": false, "nearest_neighbours_Å": {"Mg–Sn": 2.87, "Ca–Mg": 3.28, "La–Sn": 3.48}, "neighbours": {"Ca": "6 Mg at 3.28 Å, 6 Sn at 3.40 Å and 2 La at 3.82 Å", "La": "6 Sn at 3.48 Å, 6 Mg at 3.61 Å and 2 Ca at 3.82 Å", "Mg": "4 Sn (3 at 2.87 and 1 at 3.44 Å), 3 Ca at 3.28 Å and 3 La at 3.61 Å", "Sn": "4 Mg (3 at 2.87 and 1 at 3.44 Å), 3 Ca at 3.40 Å and 3 La at 3.48 Å"}, "lowest_mixture_of_other_formulas": [{"formula": "CaMgSn", "space_group": "Pnma", "share_of_atoms": 0.5, "formation_energy_eV_per_atom": -0.65, "structure_is_from": "the Materials Project"}, {"formula": "LaMgSn", "space_group": "I4/mmm", "share_of_atoms": 0.5, "formation_energy_eV_per_atom": -0.706, "structure_is_by_analogy": true}], "energy_above_that_mixture_meV_per_atom": 43}, "structure": {"cell": {"a": 4.952, "c": 7.632}, "sites": [["Ca", "1a", 0, 0, 0], ["La", "1b", 0, 0, 0.5], ["Mg", "2d", "1/3", "2/3", 0.2103], ["Sn", "2d", "1/3", "2/3", 0.7594]], "relaxed_in": "r²SCAN", "before_relaxation": {"source": "a calculated one from the Alexandria database", "space_group": "P-3m1", "cell": {"a": 4.988, "c": 7.542}, "sites": [["Ca", "1a", 0, 0, 0], ["La", "1b", 0, 0, 0.5], ["Mg", "2d", "1/3", "2/3", 0.218], ["Sn", "2d", "1/3", "2/3", 0.7566]]}}, "notes_on_the_results": {"notes": ["The formation energy is relative to fcc Ca, double hcp La, hcp Mg and grey Sn.", "No lower state came from starting with parallel or opposed spins."]}, "run_times": {"relaxation_and_ground_state": ["The learned potential PET-MAD, first guess at the structure, which DFT may not use (6 atoms): 13 s on 4 vCPUs (AMD EPYC).", "r²SCAN single point, 7 runs: from 6 s (6 atoms, 240 k-points, light settings) to 15 s (12 atoms, 144 k-points, spin-polarised, light settings) on 4 vCPUs (AMD EPYC), summing to 69 s.", "r²SCAN single point, 2 runs (12 atoms, spin-polarised, light settings): 10 s (144 k-points) and 10 s (120 k-points) on 16 vCPUs (AMD EPYC).", "r²SCAN relaxation (6 atoms, 288 k-points, 6 steps): 18 s on 4 vCPUs (AMD EPYC).", "r²SCAN single point with band energies (6 atoms, 320 k-points, bands at 192 k-points): 14 s on 4 vCPUs (AMD EPYC).", "r²SCAN single point with density of states (6 atoms, 144 k-points, 1,152-point k-mesh for the density of states): 10 s on 4 vCPUs (AMD EPYC).", "r²SCAN+SOC single point with density of states (6 atoms, 144 k-points, 1,152-point k-mesh for the density of states): 12 s on 16 vCPUs (AMD EPYC).", "Together these used 17 vCPU-minutes."]}}